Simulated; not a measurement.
{"molecule": "Ga(SiH3)", "what": "The cross section and rate for the ionisation of (silyl)gallium by electrons, with its polarisability, in the gas", "formula": "H3GaSi", "ligands": {"SiH3": "silyl"}, "about": "Each species is calculated as one molecule in vacuum, in its lowest form found. Molecules are chosen to fill series, and some have never been made.", "series": ["The ions of M(SiH3), in the gas", "The ions of GaX, in the gas", "The ions of GaMeₙ(SiH3), in the gas", "The ions of Ga(SiH3)ₙ, in the gas"], "method": {"structure": "The lowest form found of the neutral, a singlet, from starts that the learned potential OrbMol-v2 proposed. It was relaxed in ωB97X-D3(BJ), in PySCF.", "cross_section": "The binary-encounter-Bethe (BEB) model of Kim and Rudd (Phys. Rev. A 50, 3954), a formula with no fitted constant, on the binding and kinetic energies of Hartree–Fock orbitals from PySCF 2.15.1. Those are in def2-TZVP. The level with the largest share (98%) of the orbital that ωB97X-D3(BJ)'s ion lacks is moved to ωB97M-V's vertical ionisation energy, as is any that lies above that, and the others keep Hartree–Fock's energies, which are often too deep. The rates depend strongly on those levels, so they're rougher than the peak. It's the total over all the ions that a collision gives, but leaves out excitation followed by autoionisation. Orbitals of like energies are listed together. Atoms beyond Ne have that basis uncontracted, and SBKJC core potentials, after Huo and Kim (Chem. Phys. Lett. 319, 576). Ionisation from those cores is left out.", "on_G₀W₀'s_levels": "The same sum, on ωB97X-D3(BJ)'s orbitals in that basis, with their binding energies from PySCF's G₀W₀ (density-fitted, by analytic continuation), and with no level moved. Each estimates a band of the photoelectron spectrum, without spin–orbit coupling, though beyond about 20 eV a real band often breaks up into satellites. Levels that DFT puts deeper than 40 eV only keep DFT's energies, and are marked so. A level's make-up is Löwdin's, in the free atoms' orbitals.", "dipole_and_polarisability": "ωB97M-V without its VV10 term, in PySCF, with all electrons in x2c-TZVPPall and diffuse functions. The polarisability is the electronic part alone, from the dipole in small static fields."}, "checks_against_measurements": ["On 13 measured peak cross sections of main-group molecules (etchants, CO2 and halides of Si, Ga, Ge and Sn), BEB on Hartree–Fock's levels is off by a mean of 1.54 Å² (20.6%), and it misses the limits that were set beforehand (20% in values, 50% in their differences, and 85% of those with the right sign). Its mean signed error is -9.8%, and its largest is 3.71 Å². Its differences between related molecules are 38% off, and 10 of the 11 that are clearly not zero have the right sign. On those 13, BEB on G₀W₀'s levels is off by 22.7%, and misses the limits too. On 7 more (alcohols, oxides of nitrogen and C2H2), which are too few to judge, the two are off by 12.5% and 20.6%, or 16.1% and 19.5% with a rough value for SiMe4.", "The rates, and the cross sections away from the peak, aren't checked.", "On 240 measured photoelectron bands up to 20 eV, of 50 small closed-shell molecules with no metal (matched in order), G₀W₀ is off by a mean of 0.24 eV (1.6%) and at most 1.0 eV, which passes the limit of 3% that was set beforehand. On 58 measured first bands of closed shells, many with heavy atoms, G₀W₀ is off by a mean of 0.15 eV (1.3%) and at most 0.5 eV, which passes the limit of 3% that was set beforehand. Radicals' aren't checked.", "On 16 measured polarisabilities (of hydrides, halides, three metallocenes and OsO4), ωB97M-V is off by a mean of 0.31 Å³ (3.6%), which passes the limit of 6% that was set beforehand, as do its trends. It had no case like this one, so this counts as unchecked."], "vertical_ionisation_energy_eV": {"ωB97M-V": 7.7, "PBE0-D3(BJ)": 7.63, "r²SCAN-D4": 7.63, "B2GP-PLYP-D3(BJ)": 7.63, "CCSD(T)": 7.76}, "Hartree–Fock_orbitals_[binding_eV,kinetic_eV,electrons]": [[7.5, 16.4, 2, "moved to the ionisation energy"], [12.6, 14.2, 4], [13.0, 16.1, 2], [19.0, 9.1, 2], [31.9, 352.9, 10], [123.2, 166.7, 6], [179.2, 88.7, 2]], "BEB_cross_section_Å²": {"8 eV": 0.107, "10 eV": 0.841, "12 eV": 1.48, "15 eV": 2.89, "20 eV": 5.0, "30 eV": 7.39, "50 eV": 8.63, "70 eV": 8.5, "100 eV": 7.81, "200 eV": 5.84, "500 eV": 3.41, "1000 eV": 2.11}, "its_peak": {"eV": 55, "Å²": 8.66}, "BEB_rate_coefficient_for_Maxwellian_electrons_m³_per_s": {"kT = 2 eV": {"value": 8.7e-16, "with_the_methods'_highest_and_lowest_ionisation_energies": [8.3e-16, 9.1e-16]}, "kT = 3 eV": {"value": 4.6e-15, "with_the_methods'_highest_and_lowest_ionisation_energies": [4.5e-15, 4.7e-15]}, "kT = 5 eV": {"value": 2.1e-14, "with_the_methods'_highest_and_lowest_ionisation_energies": [2.1e-14, 2.1e-14]}, "kT = 10 eV": {"value": 8.2e-14, "with_the_methods'_highest_and_lowest_ionisation_energies": [8.1e-14, 8.3e-14]}}, "on_G₀W₀'s_levels": {"G₀W₀_levels_[binding_eV,kinetic_eV,electrons,make-up]": [[7.7, 17.7, 2, "40% Ga 4p, 28% Si 3p"], [12.0, 14.3, 4, "58% H 1s, 39% Si 3p"], [12.8, 17.7, 2, "68% Ga 4s, 23% Si 3p"], [17.2, 9.5, 2, "49% Si 3s, 39% H 1s"], [26.5, 355.1, 10, "100% Ga 3d"], [105.3, 165.7, 6, "100% Ga 3p", "DFT's"], [156.2, 88.0, 2, "100% Ga 3s", "DFT's"]], "BEB_cross_section_Å²": {"8 eV": 0.0971, "10 eV": 0.801, "12 eV": 1.42, "15 eV": 3.06, "20 eV": 5.34, "30 eV": 7.85, "50 eV": 9.18, "70 eV": 9.04, "100 eV": 8.32, "200 eV": 6.26, "500 eV": 3.69, "1000 eV": 2.29}, "its_peak": {"eV": 55, "Å²": 9.21}, "BEB_rate_coefficient_for_Maxwellian_electrons_m³_per_s": {"kT = 2 eV": 8.7e-16, "kT = 3 eV": 4.7e-15, "kT = 5 eV": 2.2e-14, "kT = 10 eV": 8.7e-14}, "agreement": "Its first level, at 7.71 eV, is within 1% of ωB97M-V's vertical ionisation energy. Its peak is 6% above that on Hartree–Fock's levels, and its rate at kT = 3 eV is 3% above theirs."}, "in_ωB97M-V": {"dipole_moment_D": 1.59, "mean_polarisability_Å³": 11.4}, "atoms_in_ωB97X-D3(BJ)_Å": "Ga 0.000 0.000 0.000; Si -0.885 1.462 -1.886; H -0.814 2.922 -1.570; H -0.126 1.278 -3.160; H -2.317 1.180 -2.214", "run_times": ["ωB97X-D3(BJ) relaxations of a neutral species, with its vibrations, and its single points in four functionals and with spin–orbit coupling, and its ions at that structure, its Hartree–Fock orbitals and its dipole in small fields, in PySCF (5 atoms): 126 s on 4 vCPUs (AMD EPYC).", "ωB97X-D3(BJ) single points of a neutral and its cation, with the neutral's Hartree–Fock orbitals and G0W0 levels, in PySCF (5 atoms): 25 s on 4 vCPUs (AMD EPYC)."]}